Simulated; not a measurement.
{"formula": "Ag2ReCl7", "space_group": "C2/c", "property": "orbital make-up of the electronic states", "method": {"name": "r²SCAN+rVV10, with Löwdin's projections of the states", "program": "our DFT code", "known_error": "In our tests on 61 crystals, our DFT code and VASP agreed within 0.05 eV on a centre and 1 point on a share nine times in ten, but another choice of orbitals often changes a share by 10 to 60% of itself, and typically moves a centre by 0.1 eV, or by 0.3 for an early metal's d and 0.7 for a metal's p."}, "notes": ["Our DFT code projects the states on free atoms' orbitals, made orthogonal by Löwdin's method, and our own script averages over energy, so counts and shares are approximate.", "A shell's centre is the mean energy of the middle 80% of its filled states, over all its element's atoms, and its marks are the means around their 10% and 90% points. Its count includes its share of the bonds, so a formally empty shell has one too.", "Energies are from the Fermi level, and states are counted down to −12 eV, or −17 for Cl 3p. A shell may have gaps between its marks, so its centre is a mean and needn't be a level. Weight in a distant band can pull a mark far out, and the centre too.", "Densities of states are of both spins, and are converged to about 5%, except beside narrow peaks and in dips. Those at the Fermi level are averaged over about 0.1 eV, so beside a steep edge they take in its tail.", "The rest of the states lies in shells that aren't named, such as most elements' outer s, or in no orbital, as between the atoms. Most metals' empty p shells aren't projected on, so their neighbours' counts and shares take in part of that weight.", "These states are calculated without spin–orbit coupling, which would split Re 5d.", "The remaining notes are on the crystal's structure and ground state.", "Without a U, r²SCAN+rVV10 can turn an insulating oxide or halide with moments into a metal.", "The magnetic orders were compared without spin–orbit coupling, which is strong on Re, and can change which is lowest.", "r²SCAN+rVV10 can give a metal moments that are too large, or that the real one lacks, and can choose the wrong order."], "values": {"filled_shells": {"Ag 4d": {"electrons_per_atom": 9.8, "centre_eV": -2.59, "lower_mark_eV": -4.2, "upper_mark_eV": -1.1}, "Re 5d": {"electrons_per_atom": 4.9, "centre_eV": -3.67, "lower_mark_eV": -5.5, "upper_mark_eV": -0.4}, "Cl 3p": {"electrons_per_atom": 5.4, "centre_eV": -3.18, "lower_mark_eV": -5.4, "upper_mark_eV": -1.0}}, "states_at_the_fermi_level_per_eV_per_atom": 0.3, "mean_states_per_eV_per_atom_in_ranges_from_the_fermi_level": {"−1.5 to 0 eV": 0.68, "−0.3 to 0 eV": 0.44, "0 to 0.3 eV": 0.29, "0 to 1.5 eV": 0.2}, "shares_at_the_fermi_level_percent": {"Cl 3p": 51, "Re 5d": 25, "Ag 4d": 22, "the rest": 2}, "states_at_the_fermi_level_per_eV_per_atom_of_its_element": {"Ag 4d": 0.33, "Re 5d": 0.73, "Cl 3p": 0.22}}, "structure": {"cell": {"a": 11.581, "b": 9.446, "c": 10.591, "beta": 117.16}, "sites": [["Ag", "8f", 0.0989, 0.1632, 0.1321], ["Re", "4e", 0, 0.7839, 0.25], ["Cl", "4e", 0, 0.3035, 0.25], ["Cl", "8f", 0.0907, 0.382, 0.9236], ["Cl", "8f", 0.0995, 0.0316, 0.9224], ["Cl", "8f", 0.1814, 0.2035, 0.7078]], "relaxed_in": "r²SCAN+rVV10", "starting_structure": "a calculated one from the Alexandria database"}, "ground_state": {"method": "r²SCAN+rVV10", "program": "our DFT code", "energy_above_hull_meV_per_atom": 61, "magnetic_order": "ferromagnetic"}, "notes_on_the_results": {"notes": ["Within 1.5 eV of the Fermi level the density of states, per eV and atom and averaged over about 0.1 eV, is highest (1.27) at the lower end of that range. Unaveraged, it is under 0.002, as in a gap or a very light band, from about +0.37 to +1.07 eV."]}, "run_times": {"this_property": ["Our DFT code, r²SCAN+rVV10 single point with density of states (20 atoms, 6×6×6 k-mesh, 10×10×10 k-mesh for the density of states, spin-polarised): 20 min on 16 vCPUs (Intel Xeon)."]}}